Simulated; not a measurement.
{"series": "A free film of a compound in the phase monoclinic (P2₁/c) with (-101) faces, 8 layers of cations thick, at +3% biaxial strain, bare", "what_changes": "the compound", "about": "These values are gathered from the members' own records, and the series may have further members that aren't given here. A pair of members is compared in the methods that have both. The methods disagree on it if two put it in opposite orders, each by more than any stated margin, and it's otherwise too close to tell if one is within that margin. Signs are counted likewise. A percentage is null where the mean size is within the margin. Agreement between methods doesn't show that they're right.", "quantities": [{"quantity": "the mean surface energy of its two faces, in J/m²", "methods_and_checks": ["Single points, in VASP unless another code is named, on r²SCAN+rVV10 structures that the learned potential PET-MAD searched, at 0 K with static nuclei. One-shot HSE06 is HSE06's energy and levels on r²SCAN+rVV10's orbitals, without self-consistency. r²SCAN+rVV10's bare surface energies, as means over Wulff shapes, against 17 measured on oxides, nearly all by calorimetry on powders: 28% off on average (our mark is 25%), and 7 are too large in size; the changes between them are 79% off (mark 50%), and 37 of 49 go the right way. This missed our marks. The measurements disagree too: monoclinic ZrO2 has 3.45 J/m² by its heat of solution (Radha et al., 2009), and 1.93 by that of adsorbing water (Drazin and Castro, 2015). r²SCAN+rVV10's shifts of the outer atoms, against 18 from diffraction on TiO2, Al2O3, MgO and ZnO: 64% off on average (our mark is 40%), and 12 are too large in size; 16 of 18 have the right sign. This missed our marks. A search with twice the effort, from another seed, found a lower form, by over 0.02 J/m², in 0 of 40 bare films that keep their phase. The largest gain was 0.00 J/m², or 0% of their mean surface energy. The records give the forms so found, but a film with no such start may have missed as much."], "members": [{"member": "HfO2", "r²SCAN+rVV10": 1.659, "r²SCAN": 1.462, "PBEsol": 1.327, "LDA": 1.471, "one-shot HSE06": 1.334, "HSE06": 1.33}, {"member": "ZrO2", "r²SCAN+rVV10": 1.481, "r²SCAN": 1.301, "PBEsol": 1.178, "LDA": 1.324, "one-shot HSE06": 1.2, "HSE06": 1.2}, {"member": "Hf0.5Zr0.5O2", "r²SCAN+rVV10": 1.56, "r²SCAN": 1.371, "PBEsol": 1.244, "LDA": 1.39, "one-shot HSE06": 1.256, "HSE06": 1.252, "PBEsol in Quantum ESPRESSO": 1.232}], "agreement": {"margin": 0.02, "all methods": {"on_each_member's_sign": {"agree": 3, "disagree": 0}, "on_each_pair's_order": {"agree": 3, "disagree": 0}}, "r²SCAN against r²SCAN+rVV10": {"on_each_member's_sign": {"agree": 3, "disagree": 0}, "on_each_pair's_order": {"agree": 3, "disagree": 0}, "mean_difference": -0.189, "mean_absolute_difference_as_percent_of_the_mean_size": 12.0, "mean_absolute_difference_in_changes_between_members_as_percent_of_their_mean_size": 9.6}, "PBEsol against r²SCAN+rVV10": {"on_each_member's_sign": {"agree": 3, "disagree": 0}, "on_each_pair's_order": {"agree": 3, "disagree": 0}, "mean_difference": -0.317, "mean_absolute_difference_as_percent_of_the_mean_size": 20.2, "mean_absolute_difference_in_changes_between_members_as_percent_of_their_mean_size": 16.3}, "LDA against r²SCAN+rVV10": {"on_each_member's_sign": {"agree": 3, "disagree": 0}, "on_each_pair's_order": {"agree": 3, "disagree": 0}, "mean_difference": -0.172, "mean_absolute_difference_as_percent_of_the_mean_size": 11.0, "mean_absolute_difference_in_changes_between_members_as_percent_of_their_mean_size": 17.4}, "one-shot HSE06 against r²SCAN+rVV10": {"on_each_member's_sign": {"agree": 3, "disagree": 0}, "on_each_pair's_order": {"agree": 3, "disagree": 0}, "mean_difference": -0.303, "mean_absolute_difference_as_percent_of_the_mean_size": 19.4, "mean_absolute_difference_in_changes_between_members_as_percent_of_their_mean_size": 24.7}, "HSE06 against r²SCAN+rVV10": {"on_each_member's_sign": {"agree": 3, "disagree": 0}, "on_each_pair's_order": {"agree": 3, "disagree": 0}, "mean_difference": -0.306, "mean_absolute_difference_as_percent_of_the_mean_size": 19.5, "mean_absolute_difference_in_changes_between_members_as_percent_of_their_mean_size": 27.0}}}, {"quantity": "the film's energy over the compound's usual crystal, in meV per cation", "methods_and_checks": ["Single points, in VASP unless another code is named, on r²SCAN+rVV10 structures that the learned potential PET-MAD searched, at 0 K with static nuclei. One-shot HSE06 is HSE06's energy and levels on r²SCAN+rVV10's orbitals, without self-consistency. r²SCAN+rVV10's bare surface energies, as means over Wulff shapes, against 17 measured on oxides, nearly all by calorimetry on powders: 28% off on average (our mark is 25%), and 7 are too large in size; the changes between them are 79% off (mark 50%), and 37 of 49 go the right way. This missed our marks. The measurements disagree too: monoclinic ZrO2 has 3.45 J/m² by its heat of solution (Radha et al., 2009), and 1.93 by that of adsorbing water (Drazin and Castro, 2015). r²SCAN+rVV10's shifts of the outer atoms, against 18 from diffraction on TiO2, Al2O3, MgO and ZnO: 64% off on average (our mark is 40%), and 12 are too large in size; 16 of 18 have the right sign. This missed our marks. A search with twice the effort, from another seed, found a lower form, by over 0.02 J/m², in 0 of 40 bare films that keep their phase. The largest gain was 0.00 J/m², or 0% of their mean surface energy. The records give the forms so found, but a film with no such start may have missed as much."], "members": [{"member": "HfO2", "r²SCAN+rVV10": 551.5, "r²SCAN": 487.6, "PBEsol": 456.1, "LDA": 535.0, "one-shot HSE06": 461.4, "HSE06": 460.8}, {"member": "ZrO2", "r²SCAN+rVV10": 503.1, "r²SCAN": 444.7, "PBEsol": 428.7, "LDA": 504.6, "one-shot HSE06": 437.4, "HSE06": 437.1}, {"member": "Hf0.5Zr0.5O2", "r²SCAN+rVV10": 525.0, "r²SCAN": 463.4, "PBEsol": 440.5, "LDA": 518.3, "one-shot HSE06": 446.9, "HSE06": 445.9}], "agreement": {"margin": 3.0, "all methods": {"on_each_member's_sign": {"agree": 3, "disagree": 0}, "on_each_pair's_order": {"agree": 3, "disagree": 0}}, "r²SCAN against r²SCAN+rVV10": {"on_each_member's_sign": {"agree": 3, "disagree": 0}, "on_each_pair's_order": {"agree": 3, "disagree": 0}, "mean_difference": -61.3, "mean_absolute_difference_as_percent_of_the_mean_size": 11.6, "mean_absolute_difference_in_changes_between_members_as_percent_of_their_mean_size": 11.4}, "PBEsol against r²SCAN+rVV10": {"on_each_member's_sign": {"agree": 3, "disagree": 0}, "on_each_pair's_order": {"agree": 3, "disagree": 0}, "mean_difference": -84.8, "mean_absolute_difference_as_percent_of_the_mean_size": 16.1, "mean_absolute_difference_in_changes_between_members_as_percent_of_their_mean_size": 43.4}, "LDA against r²SCAN+rVV10": {"on_each_member's_sign": {"agree": 3, "disagree": 0}, "on_each_pair's_order": {"agree": 3, "disagree": 0}, "mean_difference": -7.23, "mean_absolute_difference_as_percent_of_the_mean_size": 1.6, "mean_absolute_difference_in_changes_between_members_as_percent_of_their_mean_size": 37.2}, "one-shot HSE06 against r²SCAN+rVV10": {"on_each_member's_sign": {"agree": 3, "disagree": 0}, "on_each_pair's_order": {"agree": 3, "disagree": 0}, "mean_difference": -78.0, "mean_absolute_difference_as_percent_of_the_mean_size": 14.8, "mean_absolute_difference_in_changes_between_members_as_percent_of_their_mean_size": 50.4}, "HSE06 against r²SCAN+rVV10": {"on_each_member's_sign": {"agree": 3, "disagree": 0}, "on_each_pair's_order": {"agree": 3, "disagree": 0}, "mean_difference": -78.6, "mean_absolute_difference_as_percent_of_the_mean_size": 14.9, "mean_absolute_difference_in_changes_between_members_as_percent_of_their_mean_size": 51.0}}}, {"quantity": "the film's gap, in eV", "methods_and_checks": ["Single points, in VASP unless another code is named, on r²SCAN+rVV10 structures that the learned potential PET-MAD searched, at 0 K with static nuclei. One-shot HSE06 is HSE06's energy and levels on r²SCAN+rVV10's orbitals, without self-consistency. The crystals' ionisation energies in HSE06, one-shot or self-consistent, against 9 from photoemission on oxides and GaN: 7% off on average (our mark is 10%), and 3 are too large in size; the changes between them are 71% off (mark 50%), and 24 of 27 go the right way. This missed our marks. A search with twice the effort, from another seed, found a lower form, by over 0.02 J/m², in 0 of 40 bare films that keep their phase. The largest gain was 0.00 J/m², or 0% of their mean surface energy. The records give the forms so found, but a film with no such start may have missed as much. One-shot gaps are wider than self-consistent ones by 10% in TiO2, 32% in CeO2, and within 5% of them in our other compounds that had both."], "members": [{"member": "HfO2", "r²SCAN+rVV10": 4.71, "one-shot HSE06": 5.83, "HSE06": 5.67}, {"member": "ZrO2", "r²SCAN+rVV10": 4.41, "one-shot HSE06": 5.61, "HSE06": 5.49}, {"member": "Hf0.5Zr0.5O2", "r²SCAN+rVV10": 4.53, "one-shot HSE06": 5.74, "HSE06": 5.61}], "agreement": {"margin": 0.05, "all methods": {"on_each_member's_sign": {"agree": 3, "disagree": 0}, "on_each_pair's_order": {"agree": 3, "disagree": 0}}, "one-shot HSE06 against r²SCAN+rVV10": {"on_each_member's_sign": {"agree": 3, "disagree": 0}, "on_each_pair's_order": {"agree": 3, "disagree": 0}, "mean_difference": 1.18, "mean_absolute_difference_as_percent_of_the_mean_size": 25.9, "mean_absolute_difference_in_changes_between_members_as_percent_of_their_mean_size": 30.0}, "HSE06 against r²SCAN+rVV10": {"on_each_member's_sign": {"agree": 3, "disagree": 0}, "on_each_pair's_order": {"agree": 3, "disagree": 0}, "mean_difference": 1.04, "mean_absolute_difference_as_percent_of_the_mean_size": 22.9, "mean_absolute_difference_in_changes_between_members_as_percent_of_their_mean_size": 40.0}}}, {"quantity": "the crystal's ionisation energy through the film's faces, as their mean, in eV", "methods_and_checks": ["Single points, in VASP unless another code is named, on r²SCAN+rVV10 structures that the learned potential PET-MAD searched, at 0 K with static nuclei. One-shot HSE06 is HSE06's energy and levels on r²SCAN+rVV10's orbitals, without self-consistency. The crystals' ionisation energies in HSE06, one-shot or self-consistent, against 9 from photoemission on oxides and GaN: 7% off on average (our mark is 10%), and 3 are too large in size; the changes between them are 71% off (mark 50%), and 24 of 27 go the right way. This missed our marks. A search with twice the effort, from another seed, found a lower form, by over 0.02 J/m², in 0 of 40 bare films that keep their phase. The largest gain was 0.00 J/m², or 0% of their mean surface energy. The records give the forms so found, but a film with no such start may have missed as much. One-shot gaps are wider than self-consistent ones by 10% in TiO2, 32% in CeO2, and within 5% of them in our other compounds that had both."], "members": [{"member": "HfO2", "r²SCAN+rVV10": 6.57, "one-shot HSE06": 7.3, "HSE06": 7.22}, {"member": "ZrO2", "r²SCAN+rVV10": 6.54, "one-shot HSE06": 7.27, "HSE06": 7.17}, {"member": "Hf0.5Zr0.5O2", "r²SCAN+rVV10": 6.54, "one-shot HSE06": 7.27, "HSE06": 7.18}], "agreement": {"margin": 0.05, "all methods": {"on_each_member's_sign": {"agree": 3, "disagree": 0}, "on_each_pair's_order": {"agree": 0, "disagree": 0, "too_close_to_tell": 3}}, "one-shot HSE06 against r²SCAN+rVV10": {"on_each_member's_sign": {"agree": 3, "disagree": 0}, "on_each_pair's_order": {"agree": 0, "disagree": 0, "too_close_to_tell": 3}, "mean_difference": 0.73, "mean_absolute_difference_as_percent_of_the_mean_size": 11.1, "mean_absolute_difference_in_changes_between_members_as_percent_of_their_mean_size": null}, "HSE06 against r²SCAN+rVV10": {"on_each_member's_sign": {"agree": 3, "disagree": 0}, "on_each_pair's_order": {"agree": 0, "disagree": 0, "too_close_to_tell": 3}, "mean_difference": 0.64, "mean_absolute_difference_as_percent_of_the_mean_size": 9.8, "mean_absolute_difference_in_changes_between_members_as_percent_of_their_mean_size": null}}}, {"quantity": "the mean surface stress, in N/m", "methods_and_checks": ["Single points, in VASP unless another code is named, on r²SCAN+rVV10 structures that the learned potential PET-MAD searched, at 0 K with static nuclei. One-shot HSE06 is HSE06's energy and levels on r²SCAN+rVV10's orbitals, without self-consistency. It hasn't been checked against measurements. A search with twice the effort, from another seed, found a lower form, by over 0.02 J/m², in 0 of 40 bare films that keep their phase. The largest gain was 0.00 J/m², or 0% of their mean surface energy. The records give the forms so found, but a film with no such start may have missed as much."], "members": [{"member": "HfO2", "r²SCAN+rVV10": -1.82}, {"member": "ZrO2", "r²SCAN+rVV10": -1.86}, {"member": "Hf0.5Zr0.5O2", "r²SCAN+rVV10": -1.68}]}]}